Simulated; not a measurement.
{"formula": "Cr3Ni2Rh3", "space_group": "Immm", "property": "electric field gradients and quadrupole couplings", "method": {"name": "r²SCAN", "program": "our DFT code", "known_error": "In our tests on 74 crystals, none a known magnet or with a U, 83 quadrupole couplings lay typically 10% from the measured ones, but small ones can be far off, and in four salts with nearly degenerate d orbitals Fe's Mössbauer splittings were mostly 1.6 to 3 times too large."}, "notes": ["The gradients are for atoms at rest. Vzz is the tensor's principal value of largest size. A coupling is the size of eQVzz/h, for the isotope's tabulated quadrupole moment Q (Stone, IAEA, INDC(NDS)-0833, 2021). A site's number counts its element's sites in the structure's order.", "The gradient at Ni is less sure than the known error says. In our repeats of gradients over 0.3 × 10²¹ V/m² that passed our other checks, our DFT code's and VASP's sizes differed by over a quarter at 17 of 48 sites of Ni and 12 of 44 of Ir, against 4% of all others.", "The gradients are those of the magnetic state, whose order, uneven filling of the orbitals or slight distortion can give a site a gradient or an asymmetry that the structure's symmetry forbids. Where it makes a site's atoms differ, the largest is given. An NQR line leaves out the hyperfine field of that order, which would split it.", "The remaining notes are on the crystal's structure and ground state.", "r²SCAN puts the magnetic metals Cr, Fe and Co too low in energy beside many of their compounds, so one that has been made can seem unstable, most of all where that element is among its competing phases.", "r²SCAN can give a metal moments that are too large, or that the real one lacks, and can choose the wrong order.", "r²SCAN's large moments on Cr made several metals' volumes over 5% too large in our tests."], "caution": "Some of these results are doubtful; see the notes after them.", "structure": {"cell": {"a": 3.638, "b": 3.739, "c": 14.981}, "sites": [["Cr", "2a", 0, 0, 0], ["Cr", "4j", 0.5, 0, 0.3705], ["Ni", "4i", 0, 0, 0.2514], ["Rh", "2c", 0.5, 0.5, 0], ["Rh", "4j", 0.5, 0, 0.1295]], "relaxed_in": "r²SCAN", "starting_structure": "a calculated one from the Alexandria database"}, "values": {"sites": {"Cr1": {"Vzz_1e21_V_per_m2": -1.3, "asymmetry": 0.48, "Vzz_axis": "along a", "isotope": "53Cr", "quadrupole_coupling_size_MHz": 4.72, "highest_NQR_line_MHz": 2.45}, "Cr2": {"Vzz_1e21_V_per_m2": -0.73, "asymmetry": 0.55, "Vzz_axis": "along a", "isotope": "53Cr", "quadrupole_coupling_size_MHz": 2.66, "highest_NQR_line_MHz": 1.4}, "Ni": {"Vzz_1e21_V_per_m2": -0.47, "asymmetry": 0.56, "isotope": "61Ni", "quadrupole_coupling_size_MHz": 1.84, "highest_NQR_line_MHz": 0.966}, "Rh1": {"Vzz_1e21_V_per_m2": 2.78, "asymmetry": 0.05}, "Rh2": {"Vzz_1e21_V_per_m2": -3.49, "asymmetry": 0.82}}}, "ground_state": {"method": "r²SCAN", "program": "our DFT code", "energy_above_hull_meV_per_atom": 44, "magnetic_order": "antiferromagnetic"}, "notes_on_the_results": {"notes": ["At Cr1, a coarser mesh of k-points changes the gradient by 6%.", "At Cr2, a coarser mesh of k-points changes the gradient by 5%.", "By Löwdin's projections, Cr1's d orbitals hold 4.94 electrons, and dxy + dx²−y² − (dxz + dyz)/2 − dz² is +0.02, with z along the axis of Vzz; Cr2's d orbitals hold 5.01 electrons, and dxy + dx²−y² − (dxz + dyz)/2 − dz² is +0.02, with z along the axis of Vzz. These counts move charge from anions to cations, so they compare only between sites with like neighbours, and to about 0.03 electron. A positive imbalance makes Vzz more positive, but uneven p orbitals, which aren't counted, often outweigh it.", "At Ni, Rh1 and Rh2, a coarser mesh of k-points may change the gradient by up to a quarter, or by 0.04 × 10²¹ V/m² where it is small.", "Where the asymmetry is near 1, Vzz's sign and axis say little."]}, "run_times": {"this_property": ["Our DFT code, r²SCAN single point with electric field gradients, 2 runs (16 atoms, spin-polarised): 71 s (462 k-points) and 94 s (864 k-points) on 16 vCPUs (AMD EPYC).", "Our DFT code, r²SCAN single point (16 atoms, 462 k-points, spin-polarised): 81 s on 16 vCPUs (AMD EPYC).", "Together these used 66 vCPU-minutes."]}}